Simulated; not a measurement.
{"formula": "MnFePtAl", "space_group": "F-43m", "property": "orbital make-up of the electronic states", "method": {"name": "r²SCAN, with Löwdin's projections of the states", "program": "our DFT code", "known_error": "In our tests on 61 crystals, our DFT code and VASP agreed within 0.05 eV on a centre and 1 point on a share nine times in ten, but another choice of orbitals often changes a share by 10 to 60% of itself, and typically moves a centre by 0.1 eV, or by 0.3 for an early metal's d and 0.7 for a metal's p."}, "notes": ["Our DFT code projects the states on free atoms' orbitals, made orthogonal by Löwdin's method, and our own script averages over energy, so counts and shares are approximate.", "A shell's centre is the mean energy of the middle 80% of its filled states, over all its element's atoms, and its marks are the means around their 10% and 90% points. Its count includes its share of the bonds, so a formally empty shell has one too.", "Energies are from the Fermi level, and states are counted down to −12 eV, or −17 for Al 3p. A shell may have gaps between its marks, so its centre is a mean and needn't be a level. Weight in a distant band can pull a mark far out, and the centre too.", "Densities of states are of both spins, and are converged to about 5%, except beside narrow peaks and in dips. Those at the Fermi level are averaged over about 0.1 eV, so beside a steep edge they take in its tail.", "The rest of the states lies in shells that aren't named, such as most elements' outer s, or in no orbital, as between the atoms. Most metals' empty p shells aren't projected on, so their neighbours' counts and shares take in part of that weight.", "These states are calculated without spin–orbit coupling, which would split Pt 5d.", "The remaining notes are on the crystal's structure and ground state.", "r²SCAN puts the magnetic metals Cr, Fe and Co too low in energy beside many of their compounds, so one that has been made can seem unstable, most of all where that element is among its competing phases.", "r²SCAN can give a metal moments that are too large, or that the real one lacks, and can choose the wrong order."], "caution": "The crystal's structure or ground state is in some doubt; see the notes after the results.", "structure": {"cell": {"a": 6.022}, "sites": [["Mn", "4a", 0, 0, 0], ["Fe", "4c", 0.25, 0.25, 0.25], ["Pt", "4d", 0.75, 0.75, 0.75], ["Al", "4b", 0.5, 0.5, 0.5]], "relaxed_in": "r²SCAN", "starting_structure": "a calculated one from the Open Quantum Materials Database"}, "values": {"filled_shells": {"Mn 3d": {"electrons_per_atom": 5.6, "centre_eV": -2.78, "lower_mark_eV": -5.2, "upper_mark_eV": -1.0}, "Fe 3d": {"electrons_per_atom": 6.9, "centre_eV": -2.04, "lower_mark_eV": -4.3, "upper_mark_eV": -0.6}, "Pt 5d": {"electrons_per_atom": 9.0, "centre_eV": -4.31, "lower_mark_eV": -5.8, "upper_mark_eV": -1.9}, "Al 3p": {"electrons_per_atom": 2.6, "centre_eV": -3.93, "lower_mark_eV": -7.0, "upper_mark_eV": -0.9}}, "states_at_the_fermi_level_per_eV_per_atom": 0.38, "mean_states_per_eV_per_atom_in_ranges_from_the_fermi_level": {"−1.5 to 0 eV": 0.89, "−0.3 to 0 eV": 0.43, "0 to 0.3 eV": 0.44, "0 to 1.5 eV": 0.43}, "shares_at_the_fermi_level_percent": {"Fe 3d": 40, "Mn 3d": 20, "Al 3p": 15, "Pt 5d": 10, "the rest": 15}, "states_at_the_fermi_level_per_eV_per_atom_of_its_element": {"Mn 3d": 0.3, "Fe 3d": 0.61, "Pt 5d": 0.15, "Al 3p": 0.23}}, "ground_state": {"method": "r²SCAN", "program": "our DFT code", "energy_above_hull_meV_per_atom": 109, "magnetic_order": "ferrimagnetic"}, "notes_on_the_results": {"notes": ["Within 1.5 eV of the Fermi level the density of states, per eV and atom and averaged over about 0.1 eV, is highest (1.17) at −1.35 eV. Within 1.5 eV of the Fermi level it is lowest (0.23) at +0.60 eV.", "The remaining notes are on the crystal's structure and ground state.", "In its magnetic order, a distortion shifts atoms by up to 0.07 Å, which is averaged out in the structure that is given."]}, "run_times": {"this_property": ["Our DFT code, r²SCAN single point with density of states (16 atoms, 6×6×6 k-mesh, 11×11×11 k-mesh for the density of states, spin-polarised): 42 s on 16 vCPUs (AMD EPYC)."]}}